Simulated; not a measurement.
{"formula": "TmFe2Ge2", "space_group": "I4/mmm", "property": "optical response and colour of a metal", "method": {"name": "r²SCAN", "program": "our DFT code", "known_error": "In our tests on 21 metals, its reflectance near 633 nm missed the measured one by 4 percentage points in the median, but by 19 to 28 in copper, TiN and AuAl₂, and in an earlier test by 38 in VN."}, "notes": ["The spectrum is that of independent particles, without local fields or spin–orbit coupling. The free electrons' damping isn't calculated, but taken as 0.1 eV. The transitions between bands are smeared by 0.1 eV, and their lifetimes, which would smooth peaks and dips, are left out.", "A reflectance is a flat surface's at normal incidence, and the colour is that of its mirror reflection in daylight. They and ε are means over polarisations. The film is free-standing and has that mean ε, and the sunlight is AM1.5G. The sphere is far smaller than the wavelength, and a value for a range is a mean over photon energy.", "These are the figures of the magnetic order that is given, and can change much with that order. The plasma energy and colour can be far off if the moments are false. The 4f electrons of Tm are held in the core, so every transition from or to them is missing.", "The lowest plasmon is taken as the first energy at which ε₁ rises through zero with an ε₂ under 2, or under 5 if that zero is sharp. The strongest peak of energy loss can lie far higher. Over 8 eV ε₁ often grazes zero, so the plasmon can be many eV wide, and another zero could have counted. Its energy hasn't been tested against measurement.", "The remaining notes are on the crystal's structure and ground state.", "Tm is calculated as trivalent, with its 4f electrons held in the core, so their moment and levels are left out. Its PAW file is pslibrary's, regenerated with an added f projector that was set by agreement with VASP.", "r²SCAN can give a metal moments that are too large, or that the real one lacks, and can choose the wrong order."], "structure": {"cell": {"a": 3.876, "c": 10.846}, "sites": [["Tm", "2a", 0, 0, 0], ["Fe", "4d", 0, 0.5, 0.25], ["Ge", "4e", 0, 0, 0.3871]], "relaxed_in": "r²SCAN", "starting_structure": "a calculated one from the Materials Project"}, "values": {"unscreened_plasma_energy_of_free_electrons_eV": 3.95, "least_unscreened_plasma_energy_over_polarisations_eV": 3.73, "polarisation_of_plasmon_and_onset": "along c", "lowest_plasmon_eV": 16.76, "interband_onset_eV": null, "reflectance_percent": {"450 nm": 41, "550 nm": 47, "633 nm": 52, "650 nm": 53}, "permittivity_at_633_nm": {"ε1": -0.84, "ε2": 16}, "interband_ε2": {"0.5 eV": 28, "0.75 eV": 27, "1 eV": 28, "1.25 eV": 25, "1.5 eV": 24, "2 eV": 16, "3 eV": 10, "5 eV": 9.6}, "plasmonic_quality_−ε1/ε2_at_633_nm": 0.05, "colour_CIELAB": {"L*": 74, "a*": 3, "b*": 7, "C*": 7}, "sunlight_absorbed_by_an_opaque_piece_percent": 48, "daylight_through_a_10_nm_film_percent": 32, "width_of_hyperbolic_range_eV": 0.0, "absorption_of_a_small_sphere_in_water_um2_per_um3": {"400 to 700 nm": 18, "700 to 1350 nm": 5.6}, "mean_interband_ε2_from_800_to_2500_nm": 26}, "ground_state": {"method": "r²SCAN", "program": "our DFT code", "energy_above_hull_meV_per_atom": 0, "magnetic_order_without_4f_moments": "ferromagnetic"}, "notes_on_the_results": {"notes": ["The free electrons' plasma energy is 3.95 eV (3.7 across c and 4.4 along c). The plasmon is given for light polarised along c, where the crystal conducts best. That polarisation's ε₁ first rises through zero at 2.32 eV, but with an ε₂ of 10 that is too damped to count as a plasmon. The lowest zero that is sharp, or has little loss, is the plasmon at 16.76 eV.", "Up to 8 eV, the mean ε₂ of the transitions between bands has a local peak of 29 at 0.9 eV. For light polarised along c, the ε₂ of the transitions between bands is already over 1 at 0.3 eV, the lowest energy that is looked at, so no onset is given. A clear window, in which it stays under 1 just above the plasmon, is looked for only where the plasmon lies under 5 eV.", "At 633 nm, by axis, ε is 0.65 + 17i across c and −3.8 + 15i along c. Depending on the polarisation, it reflects 50% across c and 55% along c, a contrast of 5 points.", "The absorption of a small sphere of it in water has no strong, clear peak between 0.5 and 5 eV, but rises to 44 μm² per μm³ by 5 eV. The sphere's plasmon needs ε₁ near −3.5 and a small ε₂.", "From 0.67 eV to 2.32 eV, ε₁ is negative for one polarisation and positive for another, and that is the widest of several such stretches. But to count as hyperbolic it has to be larger in size than ε₂ in both, and no such range is 0.05 eV wide. Within that stretch it comes nearest at 0.78 eV, where ε is 6.1 + 27i across c and −8.8 + 40i along c."]}, "run_times": {"this_property": ["Our DFT code, r²SCAN single point with independent-particle optics (5 atoms, 1,568 k-points, 41 empty bands, spin-polarised): 12 min on 4 vCPUs (AMD EPYC)."]}}